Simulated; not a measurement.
{"formula": "Sc2PtGa3", "space_group": "Fmmm", "property": "electric field gradients and quadrupole couplings", "method": {"name": "r²SCAN", "program": "dft", "known_error": "These runs use's own PAW data, which differ from the ground state's."}, "notes": ["The gradients are for atoms at rest. Vzz is the tensor's principal value of largest size. A coupling is the size of eQVzz/h, for the isotope's tabulated quadrupole moment Q (Stone, IAEA, INDC(NDS)-0833, 2021). A site's number counts its element's sites in the structure's order.", "Spin–orbit coupling is left out, which can move the gradients at and beside Pt. In our tests it moved some heavy elements' by next to nothing, and Bi's in Bi₂Se₃ by over half.", "We haven't compared a gradient at Pt with measurement, so the known error doesn't cover it."], "caution": "Some of these results are doubtful; see the notes after them.", "values": {"sites": {"Sc1": {"Vzz_1e21_V_per_m2": 1.91, "asymmetry": 0.29, "isotope": "45Sc", "quadrupole_coupling_size_MHz": 10.2, "highest_NQR_line_MHz": 2.16}, "Sc2": {"Vzz_1e21_V_per_m2": 1.53, "asymmetry": 0.63, "isotope": "45Sc", "quadrupole_coupling_size_MHz": 8.14, "highest_NQR_line_MHz": 1.67}, "Pt": {"Vzz_1e21_V_per_m2": 27.7, "asymmetry": 0.0, "Vzz_axis": "along a"}, "Ga1": {"Vzz_1e21_V_per_m2": 11.3, "asymmetry": 0.47, "isotope": "69Ga", "quadrupole_coupling_size_MHz": 46.8, "highest_NQR_line_MHz": 24.2}, "Ga2": {"Vzz_1e21_V_per_m2": 8.19, "asymmetry": 0.65, "isotope": "69Ga", "quadrupole_coupling_size_MHz": 33.9, "highest_NQR_line_MHz": 18.1}}}, "structure": {"cell": {"a": 6.488, "b": 8.61, "c": 14.982}, "sites": [["Sc", "8f", 0.25, 0.25, 0.25], ["Sc", "8g", 0.246, 0, 0], ["Pt", "8i", 0, 0, 0.1675], ["Ga", "8i", 0, 0, 0.3338], ["Ga", "16m", 0, 0.249, 0.083]], "relaxed_in": "r²SCAN", "starting_structure": "a calculated one from the Alexandria database"}, "ground_state": {"method": "r²SCAN", "program": "dft", "energy_above_hull_meV_per_atom": 61, "magnetic_order": "none"}, "notes_on_the_results": {"notes": ["By Löwdin's projections in the DFT code, Pt's d orbitals hold 8.98 electrons, and dxy + dx²−y² − (dxz + dyz)/2 − dz² is −0.08, with z along the axis of Vzz. These counts move charge from anions to cations, so they compare only between sites with like neighbours, and to about 0.03 electron. A positive imbalance makes Vzz more positive, but uneven p orbitals, which aren't counted, often outweigh it.", "The gradient at Pt is what is left of large parts that cancel.", "At Sc1, Sc2, Ga1 and Ga2, a coarser mesh of k-points may change the gradient by up to a quarter, or by 0.04 × 10²¹ V/m² where it is small."]}, "run_times": {"this_property": ["r²SCAN single point with electric field gradients (12 atoms, 1,024 k-points): 1.9 min on 4 vCPUs (Intel Xeon).", "r²SCAN single point with electric field gradients on a coarser k-mesh as a check (12 atoms, 504 k-points): 44 s on 4 vCPUs (Intel Xeon).", "r²SCAN single point (12 atoms, 504 k-points): 17 s on 16 vCPUs (AMD EPYC).", "Together these used 15 vCPU-minutes."]}}